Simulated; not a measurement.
{"formula": "Y3Sc7Pt4", "space_group": "C2/m", "property": "electric field gradients and quadrupole couplings", "method": {"name": "r²SCAN", "program": "dft", "known_error": "These runs use the DFT code's usual PAW data, as the ground state did."}, "notes": ["The gradients are for atoms at rest. Vzz is the tensor's principal value of largest size. A coupling is the size of eQVzz/h, for the isotope's tabulated quadrupole moment Q (Stone, IAEA, INDC(NDS)-0833, 2021). A site's number counts its element's sites in the structure's order.", "Spin–orbit coupling is left out, which can move the gradients at and beside Pt. In our tests it moved some heavy elements' by next to nothing, and Bi's in Bi₂Se₃ by over half.", "The gradients are those of the magnetic state, whose order, uneven filling of the orbitals or slight distortion can give a site a gradient or an asymmetry that the structure's symmetry forbids. Where it makes a site's atoms differ, the largest is given. An NQR line leaves out the hyperfine field of that order, which would split it.", "The remaining notes are on the crystal's structure and ground state.", "r²SCAN can give a metal moments that are too large, or that the real one lacks, and can choose the wrong order."], "caution": "The crystal's structure or ground state is in some doubt; see the notes after the results.", "structure": {"cell": {"a": 16.545, "b": 4.533, "c": 10.417, "beta": 125.82}, "sites": [["Y", "2a", 0, 0, 0], ["Y", "4i", 0.3087, 0, 0.3041], ["Sc", "2c", 0, 0, 0.5], ["Sc", "4i", 0.1651, 0, 0.4203], ["Sc", "4i", 0.3079, 0, 0.968], ["Sc", "4i", 0.4916, 0, 0.7125], ["Pt", "4i", 0.1068, 0, 0.8394], ["Pt", "4i", 0.3293, 0, 0.7244]], "relaxed_in": "r²SCAN", "starting_structure": "a calculated one from the Alexandria database"}, "values": {"sites": {"Y1": {"Vzz_1e21_V_per_m2": -7.35, "asymmetry": 0.78}, "Y2": {"Vzz_1e21_V_per_m2": 3.44, "asymmetry": 0.26}, "Sc1": {"Vzz_1e21_V_per_m2": -4.43, "asymmetry": 0.06, "isotope": "45Sc", "quadrupole_coupling_size_MHz": 23.6, "highest_NQR_line_MHz": 5.05}, "Sc2": {"Vzz_1e21_V_per_m2": 2.2, "asymmetry": 0.39, "isotope": "45Sc", "quadrupole_coupling_size_MHz": 11.7, "highest_NQR_line_MHz": 2.47}, "Sc3": {"Vzz_1e21_V_per_m2": -1.42, "asymmetry": 0.09, "isotope": "45Sc", "quadrupole_coupling_size_MHz": 7.53, "highest_NQR_line_MHz": 1.61}, "Sc4": {"Vzz_1e21_V_per_m2": 2.61, "asymmetry": 0.09, "isotope": "45Sc", "quadrupole_coupling_size_MHz": 13.9, "highest_NQR_line_MHz": 2.97}, "Pt1": {"Vzz_1e21_V_per_m2": 2.5, "asymmetry": 0.56, "Vzz_axis": "at 56° to its shortest bond (to Sc)"}, "Pt2": {"Vzz_1e21_V_per_m2": -4.6, "asymmetry": 0.37, "Vzz_axis": "along b"}}}, "ground_state": {"method": "r²SCAN", "program": "dft", "energy_above_hull_meV_per_atom": 75, "magnetic_order": "ferromagnetic", "kind_of_order_is_decided_in_this_method": false}, "notes_on_the_results": {"notes": ["By Löwdin's projections in the DFT code, Pt1's d orbitals hold 8.97 electrons, and dxy + dx²−y² − (dxz + dyz)/2 − dz² is −0.01, with z along the axis of Vzz; Pt2's d orbitals hold 9.01 electrons, and dxy + dx²−y² − (dxz + dyz)/2 − dz² is +0.02, with z along the axis of Vzz. These counts move charge from anions to cations, so they compare only between sites with like neighbours, and to about 0.03 electron. A positive imbalance makes Vzz more positive, but uneven p orbitals, which aren't counted, often outweigh it.", "The gradient at Pt1 and Pt2 is what is left of large parts that cancel.", "At Y1, Y2, Sc1, Sc2, Sc3 and Sc4, a coarser mesh of k-points may change the gradient by up to a quarter, or by 0.04 × 10²¹ V/m² where it is small.", "We haven't compared a gradient at Pt1 and Pt2 with measurement, so the known error doesn't cover it.", "The remaining notes are on the crystal's structure and ground state.", "The magnetic order is undecided, since the lowest states are too close to rank with confidence."]}, "run_times": {"this_property": ["r²SCAN single point with electric field gradients (14 atoms, 648 k-points, spin-polarised): 3.0 min on 16 vCPUs (Intel Xeon).", "r²SCAN single point with electric field gradients on a coarser k-mesh as a check (14 atoms, 288 k-points, spin-polarised): 2.3 min on 16 vCPUs (Intel Xeon).", "r²SCAN single point (14 atoms, 320 k-points, spin-polarised): 1.8 min on 16 vCPUs (Intel Xeon).", "Together these used 1.9 vCPU-hours."]}}